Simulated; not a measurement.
{"formula": "MgTe", "space_group": "P4_2/mnm", "property": "band gap", "method": {"name": "HSE06, without phonons or spin–orbit coupling, but for the values that name the coupling", "program": "dft", "known_error": "In our tests on 150 semiconductors to which it gave 1 to 4 eV, HSE06 missed the measured gap by 0.3 eV on average, and was up to about 1 eV too narrow in ionic ones."}, "notes": ["The change that spin–orbit coupling makes to the gap is from HSE06 made self-consistent with it.", "In our tests on 16 gaps under 4 eV, HSE06 with the coupling was 0.2 eV narrower than measured on average, and it can be 1 eV narrower in an ionic crystal."], "caution": "The crystal's structure or ground state is in some doubt; see the notes after the results.", "structure": {"cell": {"a": 7.739, "c": 4.643}, "sites": [["Mg", "4f", 0.1694, 0.1694, 0], ["Te", "4g", 0.1925, 0.8075, 0]], "relaxed_in": "r²SCAN+rVV10", "starting_structure": "a calculated one from the Alexandria database"}, "values": {"band_gap_eV": 3.32, "gap_type": "direct", "valence_top_at": "Γ", "conduction_bottom_at": "Γ", "least_direct_gap_eV": 3.32, "band_gap_with_spin_orbit_eV": 3.08, "least_direct_gap_with_spin_orbit_eV": 3.08}, "measured": ["Measured on MgTe (F-43m): band gap 3.5 eV (quoted in the Experimental column of Table 1).", "Measured on MgTe (F-43m): band gap 3.67 eV (2 K).", "Measured on MgTe (phase not stated): band gap 3.5 eV (approximate value).", "Measured on MgTe (phase not stated): band gap 3.49 eV.", "Measured on MgTe (F-43m): band gap 3.6 eV."], "ground_state": {"method": "r²SCAN+rVV10", "program": "dft", "energy_above_hull_meV_per_atom": 38, "band_gap_eV": 3.06, "band_gap_with_spin_orbit_eV": 2.87, "magnetic_order": "none"}, "notes_on_the_results": {"notes": ["The remaining notes are on the crystal's structure and ground state.", "The crystal lies 38 meV per atom above another structure of this formula, a measured one (COD 1538744) in space group P6_3mc."]}, "run_times": {"this_property": ["HSE06 single point with band energies (8 atoms, 16 k-points, bands at 2 k-points): 11 s on 16 vCPUs (AMD EPYC).", "HSE06 single point (8 atoms, 16 k-points): 17 s on 16 vCPUs (Intel Xeon).", "HSE06+SOC single point (8 atoms, 16 k-points): 37 s on 16 vCPUs (AMD EPYC).", "Together these used 17 vCPU-minutes."]}}